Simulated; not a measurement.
{"formula": "Pd2OCl2", "space_group": "I4_1/amd", "property": "refractive index and optical absorption", "method": {"name": "r²SCAN by independent particles, moved to HSE06's gap, without excitons, local fields, phonons or spin–orbit coupling", "program": "our DFT code", "known_error": "In our tests on 54 crystals with direct gaps over 1.2 eV, it missed the refractive index measured below the gap by 3% on average, while Abbe numbers were about a quarter too high, and absorption near the edge was often only half the measured."}, "notes": ["The onsets share the error of HSE06's gap. We have no test on such crystals, and in our tests on nine compounds of Pd, Pt or Ir without moments, none an oxide, fluoride or chloride, HSE06 missed the measured gap by 0.3 eV on average, either way.", "Coordinates of k are in the reciprocal axes of the conventional cell."], "caution": "Some of these results are doubtful; see the notes after them.", "structure": {"origin_choice": 2, "cell": {"a": 6.368, "c": 9.879}, "sites": [["Pd", "8c", 0, 0, 0], ["O", "4a", 0, 0.75, 0.125], ["Cl", "8e", 0, 0.25, 0.1735]], "relaxed_in": "r²SCAN", "starting_structure": "a calculated one from the Materials Project"}, "values": {"refractive_index_at_long_wavelengths": 2.31, "electronic_permittivity": 5.34, "refractive_index_at_589_nm": 2.51, "refractive_index_at_589_nm_by_polarisation": {"across c": 2.42, "along c": 2.69}, "birefringence_at_long_wavelengths": 0.207, "birefringence_at_589_nm": 0.275, "abbe_number": null, "onset_of_direct_absorption_at_1_per_μm_eV": 2.73, "onset_above_band_gap_eV": 0.24, "onset_of_direct_absorption_at_10_per_μm_eV": 2.79, "direct_absorption_at_589_nm_per_μm": 0, "efficiency_of_an_ideal_solar_cell_0.5_μm_thick_by_direct_absorption_percent": 7.4}, "ground_state": {"method": "r²SCAN", "program": "our DFT code", "energy_above_hull_meV_per_atom": 26, "magnetic_order": "none"}, "repeats": [{"of": "an absorption spectrum", "report": ["Where the record gives no value, any figure that this repeat has for it isn't a value either.", "Optical spectrum by independent particles, in VASP with r²SCAN, on the structure that r²SCAN relaxed in our DFT code, without excitons, local fields, phonons or spin–orbit coupling. It takes from our DFT code what the highest bands add to ε₁. VASP's own direct gap at our DFT code's k-point is 1.22 eV, against 1.23 in our DFT code. VASP's spectrum is moved to the first run's gaps in HSE06, which weren't repeated here.", "It gives: photon energy at which absorption reaches 1 per μm, 2.73 eV; height of the onset of absorption above the band gap, 0.24 eV; absorption coefficient at 589 nm, 0.00 per μm; spread of the onset of absorption between polarisations, 0.00 eV; refractive index at 589 nm, 2.51; birefringence at 589 nm, 0.273; electronic permittivity by independent particles, 5.36; long-wave birefringence by independent particles, 0.206; limiting solar efficiency of a film 500 nm thick, 7.3%.", "Its Kane energy, 0.10 eV, doesn't describe the edge, since other k-points absorb strongly just above the gap."]}], "notes_on_the_results": {"notes": ["Every transition is moved up by 1.51 eV, which makes the least direct gap 2.73 eV, as in HSE06. The band gap in HSE06 is 2.49 eV, and without phonons nothing is absorbed between the two.", "The transition across r²SCAN's least direct gap, at a point near k = (0.35, 0, 0), is weak: its Kane energy 2|p|²/m is 0.10 eV, as a mean over polarisations (0.15 across c and 0.00 along c). No transition at that point up to 3.0 eV higher has a mean Kane energy of 1 eV. But absorption is strong just above that gap, so the transition across the least direct gap doesn't describe the edge.", "Up to 10 eV, the mean ε₂, smoothed, has peaks of 8.3 at 3.8 eV, 5.7 at 6.9 eV and 4.9 at 8.6 eV.", "The mean index rises by 0.2522 from 656 to 486 nm, for an Abbe number of 6.0, which doesn't count, since the crystal absorbs at or near those wavelengths.", "Sunlight (AM1.5G) offers 6.3 mA/cm² above the band gap of 2.49 eV, of which a film 500 nm thick on a mirror, with no reflection at its front, absorbs 3.7 by direct transitions. With only the radiative loss of a perfect absorber with that gap, a film's efficiency would be 7.4%. That is as uncertain as the absorption near the edge.", "The shift exceeds the gap that it corrects, so the strength of the absorption near the edge is uncertain.", "The remaining notes are on the crystal's structure and ground state.", "In our tests on compounds of Rh, Ir, Pd, Pt or Au with oxygen or a halogen, so narrow a gap in r²SCAN was typically 45 to 65% narrower than HSE06's, which may itself be too wide."]}, "run_times": {"this_property": ["Our DFT code, HSE06 single point with band energies (10 atoms, 75 k-points, bands at 6 k-points): 40 s on 16 vCPUs (AMD EPYC).", "Our DFT code, r²SCAN single point with independent-particle optics, 2 runs (10 atoms, 72 k-points): 9 s (1 k-point for the optics, 35 empty bands) and 87 s (59 empty bands) on 4 vCPUs (AMD EPYC).", "Together these used 17 vCPU-minutes."]}}